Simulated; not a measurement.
{"formula": "Ti2O3", "space_group": "R-3c", "property": "surface energy and work function", "of": {"face": "(1 0 -1 1)", "termination": "O, with Ti at 0.38 Å, O at 0.78 Å and Ti at 1.18 Å beneath it as cut"}, "method": {"name": "r²SCAN on a slab", "program": "dft", "known_error": "In our r²SCAN tests, work functions were 0.2 eV too low on average and up to 0.7 (37 faces of 16 crystals), and five elements' mean surface energies within 21% of measurement; compounds' are untested."}, "notes": ["The surface stress is rough: in our test on one face of a metal, it went from 0.8 to 1.9 N/m with the mesh and the thickness.", "The cut breaks 24.5 Ti–O (2.01 to 2.06 Å) bonds per nm², for the two new faces together.", "The slab's atoms weren't shaken in DFT, so any distortion that orders the orbitals at the face may have been missed. In our tests with a U on six faces whose ions have a choice of orbitals, shaking lowered two surface energies, by 12 and 23%.", "The slab is bare and stoichiometric. A learned potential (PET-OMat) chose its cut and starting positions, from which r²SCAN relaxed it. A reconstruction may have been missed, and no other thickness was tried."], "caution": "Some of these results are doubtful; see the notes after them.", "values": {"surface_energy_J_per_m2": 1.87, "work_function_eV": 3.51, "tensile_surface_stress_averaged_over_directions_N_per_m": 0.0, "outer_atoms_move_out_from_slab_middle_A": {"O": -0.04}}, "measured": ["Measured on Ti2O3 (R-3c): work function 3.9 eV (single crystal, (10-12) face, UHV cleaved)."], "structure": {"cell": {"a": 5.097, "c": 13.752}, "sites": [["Ti", "12c", 0, 0, 0.1559], ["O", "18e", 0.3145, 0, 0.25]], "relaxed_in": "r²SCAN", "starting_structure": "a measured one from the Crystallography Open Database", "slab": {"atoms": 30, "thickness_A": 12.6, "surface_cell": {"a": 5.1, "b": 5.45, "gamma": 117.9}}}, "ground_state": {"method": "r²SCAN", "program": "dft", "energy_above_hull_meV_per_atom": 0, "magnetic_order": "none"}, "notes_on_the_results": {"notes": ["In r²SCAN+U (U = 1.4 eV on Ti) the crystal has a gap of 0.86 eV. Here it's relaxed and cut without the U, since our slabs can't be started from the orbitals that it fills with one. The slab's d or f electrons may still have settled in other orbitals than the crystal's, which isn't checked directly."]}, "run_times": {"this_property": ["The learned potential PET-OMat, first guess at the structure, which DFT may not use (10 atoms): 10 s on 4 vCPUs (AMD EPYC).", "The learned potential PET-OMat, screening and relaxations of candidate slabs, 3 runs (at most 112 atoms): from 37 s (1 face) to 3.8 min (13 faces) on 16 vCPUs (AMD EPYC), summing to 5.5 min.", "r²SCAN relaxation in a fixed cell, 3 runs (30 atoms, cell with vacuum): from 80 s (64 k-points, 5 steps) to 4.0 min (56 k-points, 8 steps) on 16 vCPUs (Intel Xeon), summing to 6.8 min.", "r²SCAN single point, 6 runs: from 13 s (10 atoms, 1,815 k-points) to 52 s (30 atoms, 110 k-points, cell with vacuum) on 16 vCPUs, summing to 3.1 min.", "Together these used 4.1 vCPU-hours.", "These runs were for 3 cuts of its faces together."]}}